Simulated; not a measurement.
{"formula": "LiInTe2", "space_group": "I-42d", "property": "relaxed structure and formation energy", "method": {"name": "r²SCAN+rVV10", "program": "dft", "known_error": "On compounds with a large volume per atom in our tests, it missed measured formation enthalpies by 0.06 eV per atom and volumes by 1.7% on average. Its competing phases and elements may have used one too. Put on one zero, their energies agreed within 0.13 meV per atom in nine of ten, but about one magnetic run in fifty ended in another state."}, "notes": ["A learned potential took the relaxation's first steps, and DFT finished it. No distortion of lower symmetry was looked for, except any that an order of spins or orbitals brings, so the crystal may be unstable against one.", "The values with spin–orbit coupling rest on a further run, with no atom moved. All the others leave it out.", "The hull is built from a list of measured and predicted phases of these elements, in the same method. Most of those were relaxed by a learned potential and then loosely by DFT, which in a few left the potential's cell as it was.", "The formation energy is relative to bcc Li, fcc In and trigonal Te.", "The gap in r²SCAN+rVV10 is typically 20 to 30% too narrow, by our tests.", "With spin–orbit coupling a gap in r²SCAN+rVV10 is usually too narrow, so it needn't be nearer the real one than the gap without."], "values": {"formation_energy_eV_per_atom": -0.746, "energy_above_hull_meV_per_atom": 0, "cohesive_energy_eV_per_atom": 3.07, "band_gap_eV": 1.93, "gap_is_direct": true, "least_direct_gap_eV": 1.93, "density_g_per_cm3": 4.79, "volume_Å3_per_atom": 32.66, "magnetic_order": "none", "formation_energy_with_spin_orbit_eV_per_atom": -0.741, "band_gap_with_spin_orbit_eV": 1.68, "least_direct_gap_with_spin_orbit_eV": 1.68, "dimensions_of_bonding": 3, "is_polar": false, "nearest_neighbours_Å": {"Li–Te": 2.74, "In–Te": 2.8}, "neighbours": {"Li": "4 Te at 2.74 Å [LiTe₄ tetrahedron]", "In": "4 Te at 2.80 Å [InTe₄ tetrahedron]", "Te": "2 Li at 2.74 Å and 2 In at 2.80 Å"}, "lowest_mixture_of_other_formulas": [{"formula": "LiIn5Te8", "space_group": "C2", "share_of_atoms": 0.7, "formation_energy_eV_per_atom": -0.516, "structure_is_by_analogy": true}, {"formula": "Li2Te", "space_group": "Fm-3m", "share_of_atoms": 0.3, "formation_energy_eV_per_atom": -1.178, "structure_is_from": "the Materials Project"}], "energy_above_that_mixture_meV_per_atom": -31}, "measured": ["Measured: band gap 1.5 eV (tetragonal, direct).", "Measured: band gap 1.46 eV (chalcopyrite).", "Measured: density 4.87 g/cm³ (tetragonal)."], "structure": {"cell": {"a": 6.441, "c": 12.598}, "sites": [["Li", "4a", 0, 0, 0], ["In", "4b", 0, 0, 0.5], ["Te", "8d", 0.2422, 0.25, 0.125]], "relaxed_in": "r²SCAN+rVV10", "before_relaxation": {"source": "a calculated one from the Materials Project", "space_group": "I-42d", "cell": {"a": 6.487, "c": 12.648}, "sites": [["Li", "4a", 0, 0, 0], ["In", "4b", 0, 0, 0.5], ["Te", "8d", 0.2435, 0.25, 0.125]]}}, "notes_on_the_results": {"notes": ["Through its 4 Te, Li shares corners with 4 Li (Li–Te–Li 111°) and 8 In. Through its 4 Te, In shares corners with 8 Li and 4 In (In–Te–In 107°).", "Another structure of this formula, one built by analogy with a form of LiInSe₂, in space group Pna2_1, lies 3 meV per atom above the crystal, which counts as a tie, and has nearly the same volume.", "The relaxed crystal is itself among the listed phases, one from the Materials Project, and the Materials Project or the COD lists a sample in its space group.", "No moments survive from a start with parallel spins.", "The band gap is direct, at Γ."]}, "run_times": {"relaxation_and_ground_state": ["r²SCAN+rVV10 single point, 3 runs (8 atoms): from 4 s (3×3×3 k-mesh) to 11 s (147 k-points) on 4 vCPUs, summing to 23 s.", "r²SCAN+rVV10 relaxation (8 atoms, 32 k-points, 6 steps): 15 s on 4 vCPUs (Intel Xeon 6975P-C).", "r²SCAN+rVV10 single point with band energies, 2 runs (8 atoms, 32 k-points): 9 s (bands at 39 k-points) and 13 s (bands at 3 k-points) on 4 vCPUs.", "r²SCAN+rVV10+SOC single point with band energies, 2 runs (8 atoms, 3×3×3 k-mesh): 12 s (bands at 8 k-points) and 21 s (with a search for the band edges over many further k-points) on 4 vCPUs (Intel Xeon 6975P-C).", "Together these used 6.2 vCPU-minutes."]}}